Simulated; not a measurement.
{"formula": "C10H10N4O2", "space_group": "P-1", "property": "orbital make-up of the electronic states", "method": {"name": "r²SCAN+rVV10, with Löwdin's projections of the states", "program": "our DFT code", "known_error": "In our tests on 61 crystals, our DFT code and VASP agreed within 0.05 eV on a centre and 1 point on a share nine times in ten, but another choice of orbitals often changes a share by 10 to 60% of itself, and typically moves a centre by 0.1 eV, or by 0.3 for an early metal's d and 0.7 for a metal's p."}, "notes": ["Our DFT code projects the states on free atoms' orbitals, made orthogonal by Löwdin's method, and our own script averages over energy, so counts and shares are approximate.", "A shell's centre is the mean energy of the middle 80% of its filled states, over all its element's atoms, and its marks are the means around their 10% and 90% points. Its count includes its share of the bonds, so a formally empty shell has one too.", "What a shell has below the lowest energy that is counted, as in the 2s bands of N, O and F, is left out, so its count can be short.", "Energies are from the valence-band top, and states are counted down to −12 eV. A shell may have gaps between its marks, so its centre is a mean and needn't be a level. Weight in a distant band can pull a mark far out, and the centre too.", "The shares of the highest filled and the lowest empty state are means over any states that are degenerate with them. Those within 0.3 eV can differ, since a flatter band nearby can outweigh that state.", "The rest of the states lies in shells that aren't named, such as most elements' outer s, or in no orbital, as between the atoms.", "The remaining notes are on the crystal's structure and ground state.", "In a crystal of molecules, the gap in r²SCAN+rVV10 was typically 35 to 45% narrower than by G₀W₀ in our tests."], "values": {"filled_shells": {"C 2p": {"electrons_per_atom": 2.6, "centre_eV": -4.96, "lower_mark_eV": -9.3, "upper_mark_eV": -1.0}, "H 1s": {"electrons_per_atom": 0.6, "centre_eV": -5.87, "lower_mark_eV": -9.2, "upper_mark_eV": -3.1}, "O 2p": {"electrons_per_atom": 4.7, "centre_eV": -4.49, "lower_mark_eV": -8.4, "upper_mark_eV": -1.5}, "N 2p": {"electrons_per_atom": 3.3, "centre_eV": -4.38, "lower_mark_eV": -8.6, "upper_mark_eV": -1.2}}, "shares_within_0.3_eV_of_the_valence_band_top_percent": {"C 2p": 70, "N 2p": 20, "O 2p": 9, "H 1s": 1, "the rest": 1}, "shares_within_0.3_eV_of_the_conduction_band_bottom_percent": {"N 2p": 55, "C 2p": 32, "O 2p": 10, "H 1s": 1, "the rest": 3}, "shares_of_the_highest_filled_state_percent": {"C 2p": 73, "N 2p": 18, "O 2p": 8, "the rest": 1}, "shares_of_the_lowest_empty_state_percent": {"N 2p": 54, "C 2p": 33, "O 2p": 10, "H 1s": 1, "the rest": 3}}, "structure": {"cell": {"a": 6.979, "b": 8.459, "c": 8.747, "alpha": 96.4, "beta": 108.3, "gamma": 99.73}, "sites": [["C", "2i", 0.0101, 0.185, 0.2991], ["C", "2i", 0.1142, 0.7799, 0.8526], ["C", "2i", 0.2282, 0.9175, 0.9815], ["C", "2i", 0.3392, 0.1664, 0.1059], ["C", "2i", 0.3808, 0.3357, 0.1519], ["C", "2i", 0.3838, 0.6958, 0.5869], ["C", "2i", 0.4228, 0.7692, 0.1963], ["C", "2i", 0.4231, 0.8639, 0.6303], ["C", "2i", 0.4358, 0.0693, 0.2145], ["C", "2i", 0.48, 0.5978, 0.6931], ["H", "2i", 0.0344, 0.4109, 0.7522], ["H", "2i", 0.0573, 0.1952, 0.6297], ["H", "2i", 0.0866, 0.1629, 0.8086], ["H", "2i", 0.2743, 0.6372, 0.4681], ["H", "2i", 0.2891, 0.687, 0.2035], ["H", "2i", 0.3056, 0.4106, 0.069], ["H", "2i", 0.3452, 0.9371, 0.5469], ["H", "2i", 0.4415, 0.4673, 0.651], ["H", "2i", 0.4902, 0.7054, 0.1181], ["H", "2i", 0.4633, 0.1889, 0.6817], ["O", "2i", 0.0077, 0.5236, 0.7345], ["O", "2i", 0.0232, 0.2284, 0.7263], ["N", "2i", 0.109, 0.1621, 0.4245], ["N", "2i", 0.1259, 0.6305, 0.8694], ["N", "2i", 0.2112, 0.0684, 0.9618], ["N", "2i", 0.3621, 0.9108, 0.1317]], "relaxed_in": "r²SCAN+rVV10", "starting_structure": "a measured one from the Crystallography Open Database"}, "ground_state": {"method": "r²SCAN+rVV10", "program": "our DFT code", "energy_above_hull_meV_per_atom": 278, "magnetic_order": "none"}, "notes_on_the_results": {"notes": ["The remaining notes are on the crystal's structure and ground state.", "Its volume ends 6% smaller than in the measured structure from which it began. The calculation leaves out thermal and zero-point expansion."]}, "run_times": {"this_property": ["Our DFT code, r²SCAN+rVV10 single point with density of states (52 atoms, 36 k-points, 441-point k-mesh for the density of states): 2.9 min on 16 vCPUs (Intel Xeon)."]}}